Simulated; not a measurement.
{"material": "amorphous SiO₂/largely crystalline HfO₂ with an oxide layer of 75% Ge and 25% Be", "family": "dipole layers between amorphous silica and largely crystalline hafnia", "design": {"dopant": "Ge", "codopant": "Be", "share": 25}, "added_cations_1e14_per_cm2": {"Be": 1.81, "Ge": 5.44}, "method": "Learned potentials made this structure. NEP89 quenched the two films, and PET-MAD relaxed them, and then, with every mass set to 25 u, melted the middle of the stack at 5000 K, held it at 3200 K for 4.5 ps, cooled it to 1400 K in 9 ps and then to 100 K, and relaxed it. r²SCAN at 500 eV (PAW, Γ point, dipole correction) then relaxed it for up to 12 steps, towards 0.12 eV/Å. Atoms tagged 0 stayed where the potentials put them, and those tagged 2 moved as one body. The undoped stacks' and crystalline oxides' values were calculated beforehand in the DFT code, with the same PAW files. A threshold shift is the vacuum step of a blank, which is the same stack with a layer of HfO₂, less this stack's.", "check_against_measurements": "This method missed its check: for six elements, differences between mean shifts were 0.32 V off, where 0.25 was allowed and predicting no change gives 0.44. That supports a large change's direction, and not its size. The other quantities are unchecked. No measured shift was compared for Be. No measured shift was compared for Ge.", "limits": "There is no silicon channel, gate metal or fixed charge, and the layer was put at the interface by hand. The potentials have no explicit long-range electrostatics. PET-MAD's energies favour large dipoles more than r²SCAN's do, so it probably exaggerates differences between layers. The slab's free faces can set its gap. The melt's height is fixed by an assumed volume for each oxide, which the added thickness mostly repeats.", "note": "This is one small glass. Its step scatters from glass to glass by 0.6 to 1.2 V, depending on the layer, so only the mean of many is a prediction. A state's shares are as the DFT code divides it among the atoms, and another division would give other shares.", "zero_of_the_shifts": "The blank only adds HfO₂ to HfO₂, which should shift nothing, yet its vacuum step lies 0.26 ± 0.05 V from that of the stack with no layer, for an unknown cause. So the zero of these shifts is unsure by about that much, and those from the blank were mostly more negative than the measured ones. This layer's mean shift is negative from the blank and positive from the stack with no layer, so the calculation doesn't show which way it moves a threshold.", "threshold_shift_of_all_cells_V": {"mean": -0.013, "standard_error": 0.083, "cells": 125, "mean_from_the_stack_with_no_layer": 0.26}, "r2SCAN": {"vacuum_step_hafnia_less_silica_eV": -1.949, "slab_gap_eV": 3.952, "highest_filled_state_shares": {"O": 0.96, "Si": 0.0, "Hf": 0.01, "Ge": 0.03, "Be": 0.0}, "lowest_empty_state_shares": {"O": 0.55, "Si": 0.01, "Hf": 0.12, "Ge": 0.31, "Be": 0.01}, "threshold_shift_V": 0.804, "largest_force_left_eV_per_angstrom": 0.097, "dopants": {"Be": {"effective_coordination_number": 2.99, "oxygen_bond_angstrom": 1.575, "share_of_its_oxygens_on_Si": 0.0, "share_of_its_oxygens_on_Hf": 1.0}, "Ge": {"effective_coordination_number": 4.06, "oxygen_bond_angstrom": 1.779, "share_of_its_oxygens_on_Si": 0.14, "share_of_its_oxygens_on_Hf": 0.67}}, "Si_O_Si_bridges": 46, "oxygens_on_one_Si": 4, "O_O_bonds": 0}, "structure_from_the_learned_potentials": {"cell_angstrom": [10.5, 10.5, 29.0], "elements": "O O O O O O O O O Si O O Si Si O Si Si Si O O O O O O O Si O O O O O Si O O O O O O O O O O Si Si Si O Si O O O Si O O O Si Si O O Si Si Si O Si O Si Si O O Si O Si Si O Hf O O Hf Hf Hf O O Hf Hf O O O O Hf O O O O Hf Hf Hf Hf Hf O O O O Hf Hf O O O Hf O Hf O O O Hf Hf O O Hf O O Hf O Hf O O O Hf Hf O O O O O O Hf O O O O O O O O O O O O O O O O O O Ge Be Be Ge Ge O O Ge O O O Ge O Ge", "tags": "0110111011010100010100100010011100100001110011011111110100010000010011112111221212211112112211111122211222221222112122222212122111112212221211111111111111111111111111", "positions_angstrom": [[2.528, 2.356, 7.916], [2.758, 8.163, 11.065], [9.687, 0.713, 10.849], [9.384, 2.866, 5.644], [2.582, 3.007, 12.186], [0.492, 4.922, 12.107], [10.122, 0.144, 13.54], [5.701, 1.542, 8.302], [3.934, 2.298, 10.089], [1.582, 7.996, 10.0], [9.777, 0.232, 5.913], [0.531, 6.948, 10.574], [1.121, 2.605, 8.69], [9.667, 1.237, 12.399], [4.651, 5.591, 5.374], [5.046, 5.304, 8.528], [5.757, 1.38, 6.689], [9.866, 9.871, 9.937], [10.267, 6.33, 7.729], [8.21, 1.833, 12.692], [6.161, 8.542, 8.031], [0.676, 4.146, 8.534], [4.611, 8.993, 12.554], [8.3, 8.687, 6.362], [2.06, 7.514, 8.514], [2.782, 2.344, 6.298], [3.025, 0.341, 11.474], [6.246, 7.569, 5.588], [6.214, 5.723, 7.496], [8.991, 8.821, 10.76], [0.928, 9.473, 9.921], [10.038, 5.892, 11.25], [2.756, 3.814, 5.61], [6.211, 10.37, 6.214], [6.311, 2.014, 10.964], [10.495, 1.789, 7.849], [9.468, 9.701, 8.368], [2.093, 6.323, 6.205], [4.251, 1.66, 6.076], [4.779, 9.317, 9.993], [1.359, 2.045, 10.166], [6.794, 7.569, 10.487], [6.706, 8.83, 6.534], [8.045, 3.649, 6.23], [3.768, 9.4, 11.269], [9.17, 1.782, 15.61], [3.29, 5.213, 6.192], [7.292, 8.695, 12.795], [0.147, 2.47, 12.683], [4.742, 6.661, 9.361], [2.734, 1.877, 11.025], [5.639, 4.043, 9.355], [6.053, 0.508, 13.225], [8.836, 6.628, 12.077], [1.117, 7.121, 7.243], [6.619, 1.872, 12.567], [1.428, 1.684, 5.649], [7.371, 4.934, 5.402], [9.78, 4.975, 8.495], [1.211, 3.656, 12.816], [6.162, 5.963, 5.891], [6.855, 2.518, 6.253], [9.676, 9.382, 6.797], [8.59, 4.231, 7.67], [10.389, 1.69, 6.217], [5.629, 8.027, 9.461], [3.717, 4.89, 7.722], [0.492, 8.458, 6.552], [5.937, 9.406, 13.359], [9.275, 5.152, 10.013], [5.454, 2.453, 9.648], [7.953, 7.91, 11.554], [3.54, 9.112, 23.626], [9.769, 7.43, 16.083], [4.064, 3.278, 15.564], [8.955, 3.25, 17.919], [1.791, 2.711, 23.196], [1.792, 7.96, 23.194], [10.471, 4.601, 17.912], [7.043, 6.671, 23.562], [6.934, 4.446, 16.011], [3.54, 5.296, 22.096], [5.291, 7.959, 23.195], [1.398, 0.887, 17.926], [7.066, 2.819, 19.761], [5.111, 10.317, 18.105], [7.067, 5.478, 19.988], [0.045, 0.046, 22.095], [0.003, 0.518, 20.045], [1.188, 6.804, 17.58], [0.039, 3.862, 23.62], [5.29, 9.426, 21.806], [1.919, 1.868, 19.467], [5.446, 1.478, 19.394], [5.4, 6.697, 19.421], [0.054, 9.85, 18.358], [7.109, 4.189, 18.208], [5.971, 7.629, 17.595], [0.042, 6.672, 23.562], [3.542, 1.422, 23.568], [1.792, 4.175, 21.804], [6.982, 9.363, 18.185], [5.682, 7.086, 15.621], [8.793, 9.43, 21.802], [1.793, 1.449, 21.614], [8.794, 6.701, 21.608], [8.791, 2.709, 23.189], [0.042, 9.113, 23.62], [9.043, 2.028, 19.628], [7.038, 3.86, 23.615], [5.288, 1.447, 21.608], [7.042, 1.42, 23.559], [8.778, 7.011, 19.554], [1.702, 7.199, 19.592], [5.291, 6.698, 21.611], [8.956, 8.355, 17.824], [5.289, 2.71, 23.189], [8.79, 4.178, 21.801], [8.797, 1.45, 21.606], [0.041, 5.295, 22.094], [1.794, 6.697, 21.611], [7.041, 0.044, 22.093], [0.299, 3.09, 19.553], [3.541, 3.863, 23.622], [7.049, 8.026, 19.784], [7.04, 5.295, 22.094], [3.541, 0.045, 22.1], [0.131, 5.668, 19.755], [3.088, 9.089, 16.756], [5.206, 4.957, 18.264], [3.826, 7.996, 19.379], [3.52, 0.356, 19.879], [1.794, 9.424, 21.802], [8.792, 7.962, 23.19], [6.928, 0.173, 19.907], [3.541, 6.67, 23.566], [0.042, 1.421, 23.566], [5.289, 4.176, 21.8], [5.629, 8.806, 14.806], [7.042, 9.111, 23.619], [6.536, 2.161, 17.414], [1.611, 4.152, 14.301], [1.65, 3.751, 17.135], [8.566, 5.71, 18.038], [10.409, 9.752, 16.227], [6.042, 3.074, 13.478], [1.574, 1.563, 15.191], [8.8, 0.62, 18.18], [9.806, 5.372, 15.998], [3.757, 2.849, 19.194], [7.295, 10.174, 16.351], [7.913, 6.918, 15.429], [3.521, 9.523, 18.457], [8.223, 5.4, 15.719], [3.976, 4.373, 19.02], [7.9, 1.254, 16.692], [0.039, 0.679, 15.187], [1.033, 7.59, 15.119], [3.744, 6.575, 16.059], [2.269, 3.167, 15.592], [3.43, 5.534, 19.917], [5.422, 5.654, 14.242], [1.831, 9.121, 18.932], [2.352, 7.545, 16.261], [10.408, 8.213, 19.847], [5.501, 4.042, 14.825]]}, "structure_after_r2SCAN": {"cell_angstrom": [10.5, 10.5, 29.0], "elements": "O O O O O O O O O Si O O Si Si O Si Si Si O O O O O O O Si O O O O O Si O O O O O O O O O O Si Si Si O Si O O O Si O O O Si Si O O Si Si Si O Si O Si Si O O Si O Si Si O Hf O O Hf Hf Hf O O Hf Hf O O O O Hf O O O O Hf Hf Hf Hf Hf O O O O Hf Hf O O O Hf O Hf O O O Hf Hf O O Hf O O Hf O Hf O O O Hf Hf O O O O O O Hf O O O O O O O O O O O O O O O O O O Ge Be Be Ge Ge O O Ge O O O Ge O Ge", "tags": "0110111011010100010100100010011100100001110011011111110100010000010011112111221212211112112211111122211222221222112122222212122111112212221211111111111111111111111111", "positions_angstrom": [[2.528, 2.356, 7.916], [2.736, 8.114, 11.047], [9.671, 0.731, 10.792], [9.384, 2.866, 5.644], [2.494, 2.895, 12.233], [0.483, 4.898, 12.107], [10.195, 0.044, 13.42], [5.701, 1.542, 8.302], [3.931, 2.302, 10.137], [1.557, 7.971, 9.993], [9.777, 0.232, 5.913], [0.514, 6.91, 10.549], [1.121, 2.605, 8.69], [9.634, 1.169, 12.362], [4.651, 5.591, 5.374], [5.046, 5.304, 8.528], [5.757, 1.38, 6.689], [9.851, 9.864, 9.931], [10.267, 6.33, 7.729], [8.136, 1.585, 12.722], [6.161, 8.542, 8.031], [0.676, 4.146, 8.534], [4.563, 8.841, 12.532], [8.3, 8.687, 6.362], [2.06, 7.514, 8.514], [2.782, 2.344, 6.298], [3.025, 0.287, 11.47], [6.246, 7.569, 5.588], [6.214, 5.723, 7.496], [8.971, 8.84, 10.782], [0.905, 9.446, 9.939], [10.03, 5.864, 11.246], [2.756, 3.814, 5.61], [6.211, 10.37, 6.214], [6.324, 1.931, 10.916], [10.495, 1.789, 7.849], [9.468, 9.701, 8.368], [2.093, 6.323, 6.205], [4.251, 1.66, 6.076], [4.784, 9.294, 10.004], [1.357, 2.014, 10.156], [6.812, 7.544, 10.459], [6.706, 8.83, 6.534], [8.045, 3.649, 6.23], [3.749, 9.339, 11.26], [9.17, 1.603, 15.52], [3.29, 5.213, 6.192], [7.252, 8.637, 12.795], [-0.013, 2.487, 12.683], [4.738, 6.656, 9.362], [2.717, 1.824, 11.031], [5.623, 4.033, 9.358], [5.909, 0.396, 13.171], [8.84, 6.62, 12.071], [1.117, 7.121, 7.243], [6.564, 1.723, 12.516], [1.428, 1.684, 5.649], [7.371, 4.934, 5.402], [9.78, 4.975, 8.495], [1.134, 3.596, 12.82], [6.162, 5.963, 5.891], [6.855, 2.518, 6.253], [9.676, 9.382, 6.797], [8.59, 4.231, 7.67], [10.389, 1.69, 6.217], [5.633, 8.013, 9.454], [3.717, 4.89, 7.722], [0.492, 8.458, 6.552], [5.867, 9.295, 13.344], [9.262, 5.128, 10.013], [5.44, 2.441, 9.645], [7.945, 7.891, 11.545], [3.459, 8.931, 23.49], [9.656, 7.233, 15.95], [4.019, 3.089, 15.488], [8.885, 3.064, 17.803], [1.71, 2.53, 23.059], [1.711, 7.779, 23.057], [10.398, 4.416, 17.798], [6.962, 6.49, 23.426], [6.867, 4.254, 15.897], [3.459, 5.115, 21.959], [5.21, 7.778, 23.058], [1.33, 0.695, 17.806], [6.979, 2.633, 19.633], [5.02, 10.131, 17.96], [6.989, 5.302, 19.854], [-0.036, -0.134, 21.958], [-0.076, 0.34, 19.913], [1.102, 6.601, 17.458], [-0.042, 3.681, 23.483], [5.209, 9.246, 21.67], [1.842, 1.698, 19.332], [5.364, 1.293, 19.255], [5.315, 6.508, 19.281], [-0.029, 9.66, 18.236], [7.037, 3.999, 18.08], [5.888, 7.437, 17.468], [-0.039, 6.491, 23.426], [3.462, 1.241, 23.432], [1.711, 3.995, 21.668], [6.886, 9.182, 18.031], [5.573, 6.9, 15.504], [8.713, 9.25, 21.666], [1.713, 1.268, 21.478], [8.714, 6.52, 21.472], [8.71, 2.528, 23.052], [-0.039, 8.933, 23.483], [8.964, 1.843, 19.501], [6.958, 3.679, 23.479], [5.207, 1.266, 21.472], [6.962, 1.24, 23.423], [8.688, 6.832, 19.42], [1.622, 7.018, 19.456], [5.21, 6.518, 21.474], [8.872, 8.161, 17.684], [5.209, 2.529, 23.053], [8.71, 3.998, 21.664], [8.716, 1.27, 21.47], [-0.04, 5.114, 21.957], [1.713, 6.517, 21.474], [6.961, -0.137, 21.957], [0.218, 2.907, 19.439], [3.46, 3.682, 23.485], [6.961, 7.852, 19.642], [6.96, 5.115, 21.957], [3.46, -0.136, 21.963], [0.045, 5.486, 19.636], [2.986, 8.892, 16.62], [5.131, 4.762, 18.128], [3.743, 7.801, 19.224], [3.443, 0.168, 19.747], [1.713, 9.243, 21.666], [8.712, 7.781, 23.054], [6.847, -0.01, 19.763], [3.46, 6.49, 23.429], [-0.039, 1.24, 23.429], [5.208, 3.996, 21.663], [5.551, 8.656, 14.778], [6.961, 8.931, 23.483], [6.492, 1.965, 17.282], [1.538, 4.05, 14.318], [1.612, 3.55, 17.089], [8.486, 5.523, 17.915], [10.364, 9.581, 16.114], [5.997, 2.946, 13.393], [1.578, 1.397, 15.104], [8.735, 0.437, 18.052], [9.713, 5.173, 15.882], [3.698, 2.664, 19.073], [7.258, 9.99, 16.206], [7.804, 6.713, 15.31], [3.422, 9.34, 18.312], [8.141, 5.207, 15.6], [3.892, 4.185, 18.872], [7.861, 1.069, 16.556], [0.046, 0.515, 15.096], [0.923, 7.392, 14.984], [3.634, 6.378, 15.947], [2.233, 3.0, 15.53], [3.355, 5.338, 19.784], [5.326, 5.476, 14.134], [1.746, 8.937, 18.822], [2.241, 7.356, 16.125], [10.32, 8.031, 19.719], [5.434, 3.874, 14.74]]}, "run_times": ["melt and quench of 2 cells with the learned potential PET-MAD, 64 runs (166 atoms): 2,776 to 7,722 s each on 4 vCPUs (AMD EPYC, Intel Xeon).", "r²SCAN relaxation, 128 runs (166 atoms): 108 to 814 s each on 16 vCPUs (AMD EPYC, Intel Xeon).", "HSE06 single point, 4 runs (166 atoms): 473 to 689 s each on 16 vCPUs (AMD EPYC)."]}